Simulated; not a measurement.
{"material": "amorphous Si₅₁Al₃₉Zr₁₀ oxynitride with 39% N", "nominal_atomic_percent": {"Al": 15.54, "N": 23.46, "O": 36.7, "Si": 20.32, "Zr": 3.98}, "how_its_cells_were_made": "The learned potential PET-MAD-S 1.6 cooled 6 melts of about 100 atoms (starting temperature 3900 to 4200 K) at 86 to 92 K/ps, with its pressure corrected to DFT's, to 45% of their starting temperature, and then to 300 K in a few ps. VASP, in r²SCAN+rVV10 without spin, then relaxed each glass's atoms and volume at 0 K. Springs kept the hot anions from pairing. So fast a quench leaves more disorder than a real glass has, and the composition may really crystallise or unmix.", "cell": "Number 6 of 6. One cell's values scatter about the glass's.", "atoms_in_the_cell": {"Al": 15, "N": 23, "O": 36, "Si": 20, "Zr": 4}, "structure": {"method": "A learned potential's quench, last relaxed in r²SCAN+rVV10 by our DFT code.", "cubic_cell_side_angstrom": 10.455, "positions_angstrom": {"Al": [[9.73, 6.36, 10.16], [4.75, 0.75, 0.97], [2.96, 4.76, 4.05], [9.82, 7.48, 5.9], [8.26, 5.32, 5.15], [5.74, 0.46, 8.35], [7.56, 8.2, 7.34], [7.55, 0.78, 6.48], [5.53, 3.0, 0.08], [8.83, 0.73, 9.53], [2.54, 3.75, 6.81], [9.96, 2.63, 5.89], [1.84, 7.1, 3.43], [5.11, 5.63, 1.35], [0.59, 2.13, 8.87]], "N": [[9.31, 1.22, 6.82], [3.16, 0.88, 7.48], [2.88, 8.49, 6.57], [1.29, 2.84, 2.09], [8.14, 6.8, 0.54], [9.39, 4.62, 1.1], [8.7, 3.54, 4.74], [7.66, 0.86, 4.61], [0.06, 0.09, 8.83], [2.09, 1.93, 9.91], [0.67, 3.36, 7.27], [7.76, 8.89, 2.54], [4.92, 1.48, 9.65], [5.33, 7.24, 0.64], [6.63, 4.91, 2.07], [3.79, 9.84, 1.58], [4.77, 10.36, 4.33], [8.77, 6.1, 3.33], [6.03, 2.78, 3.83], [2.18, 9.09, 3.66], [3.35, 3.48, 5.23], [9.74, 5.71, 6.21], [3.51, 3.63, 8.34]], "O": [[8.82, 8.31, 4.73], [0.3, 0.4, 3.06], [4.32, 4.92, 2.9], [0.02, 8.08, 2.64], [0.59, 2.54, 4.48], [10.38, 5.42, 8.88], [0.91, 7.63, 5.12], [2.49, 4.44, 0.34], [7.34, 6.73, 6.28], [9.4, 8.69, 7.2], [7.03, 7.45, 8.75], [2.36, 9.17, 9.18], [2.61, 7.14, 1.83], [0.09, 7.9, 9.86], [3.24, 6.44, 9.3], [1.14, 9.69, 0.9], [6.31, 5.18, 4.82], [4.05, 2.48, 1.3], [3.1, 6.48, 4.71], [6.94, 9.5, 6.39], [1.36, 5.34, 3.45], [8.62, 2.54, 2.36], [4.95, 4.64, 10.31], [0.84, 10.11, 6.04], [6.34, 0.65, 1.74], [4.67, 6.35, 6.68], [2.78, 1.15, 3.62], [4.8, 9.4, 8.4], [9.58, 2.37, 9.94], [5.9, 1.48, 6.82], [8.79, 0.22, 0.71], [5.64, 7.71, 4.5], [7.24, 2.96, 0.09], [2.0, 5.63, 6.94], [7.49, 0.41, 8.48], [6.79, 9.26, 0.03]], "Si": [[3.31, 9.67, 7.83], [1.29, 1.69, 3.3], [8.9, 7.84, 3.18], [3.46, 4.88, 9.52], [0.87, 9.48, 2.46], [3.56, 10.12, 3.22], [8.1, 5.64, 1.77], [8.7, 3.08, 0.74], [0.31, 5.08, 7.37], [1.78, 8.99, 5.37], [7.7, 2.33, 3.85], [0.82, 9.31, 9.8], [7.46, 10.0, 1.31], [3.42, 1.94, 8.81], [10.11, 10.26, 7.17], [5.86, 6.6, 5.58], [3.13, 6.78, 6.35], [5.82, 4.37, 3.44], [6.79, 7.64, 10.33], [2.43, 2.89, 0.84]], "Zr": [[10.23, 4.13, 3.09], [6.68, 9.53, 4.27], [4.66, 1.79, 5.18], [3.51, 8.03, 0.37]]}}, "density": {"method": "The volume that VASP's r²SCAN+rVV10 gave after the learned potential's quench.", "known_error": "It was 4% from the measured density (root mean square) in 45 oxide glasses and dense films.", "g_per_cm3": 3.24}, "thermal_conductivity": {"method": "Calculated by the harmonic theory of Allen and Feldman, in r²SCAN+rVV10 without spin, by our plane-wave PAW DFT code. That relaxed the cell's atoms again at its volume, to 0.003 eV/Å, and found its force constants by perturbation theory, at 500 eV and Γ. They were interpolated to 4×4×4 wavevectors, with the long-ranged forces of the Born charges. A mode's diffusivity sums its couplings to the others by the heat flux, and we gave that sum's delta function a Gaussian's standard deviation of 1.6 meV, which is four spacings of the lower half of the modes. The modes have Bose–Einstein statistics, and the structure is frozen at every temperature. Anharmonicity, the long free paths of sound waves, any electrons' heat and a film's interfaces are left out.", "known_error": "It usually reads low, and it failed its check on films. For about 55 bulk oxide glasses at room temperature, it gave a median 0.8 of the measured value, and 0.65 to 1.1 for eight in ten. About a quarter of those were measured as diffusivities, which we multiplied by our own heat capacities. For 19 oxide and nitride films the median was 0.8 too, but that range was 0.5 to 1.6, and it predicted the changes between one laboratory's films no better than assuming none. In–Zn and In–Ga–Zn oxides read 0.45 to 0.75, and no oxide of Hf or Zr could be checked. Other temperatures are nearly unchecked, and the cold values can be much lower still, as Si₃N₄'s was at 100 K.", "cautions": ["Some of these results are doubtful; see the notes after them."], "at_300_k_w_per_m_k": 1.1, "along_x_y_and_z_at_300_k_w_per_m_k": [1.15, 1.03, 1.11], "by_temperature_w_per_m_k": {"100 K": 0.461, "150 K": 0.696, "200 K": 0.871, "250 K": 0.999, "300 K": 1.1, "400 K": 1.22, "500 K": 1.3, "600 K": 1.35}, "notes_on_the_results": {"cautions": ["In this cell, halving or doubling the Gaussian changes the value at 100 K by 10%."]}}, "dielectric_response": {"method": "Perturbation theory in r²SCAN+rVV10 by our DFT code, on a shifted 2×2×2 mesh, with the ions' part from the harmonic modes at Γ. One soft mode can dominate that part in a cell.", "known_error": "These weren't themselves checked against measurements. In 356 oxide cells both constants were a median 2% above those of a method in VASP, whose static constant erred by about 25% against measured oxides. That one was 1.6 to 1.8 times too high for five of nine films with much La or Zr, and only 0.4 to 0.6 of the four highest measured constants, those of Nb₂O₅, SrTa₂O₆, LaLuO₃ and a bismuth borate.", "electronic_dielectric_constant": 3.47, "static_dielectric_constant": 9.24, "mean_born_charges_e": {"Al": 2.85, "N": -2.36, "O": -1.97, "Si": 3.24, "Zr": 4.48}}, "run_times": ["r²SCAN+rVV10 relaxation, perturbation theory with a field and Allen–Feldman sums in our DFT code (98 atoms): 360 s on 16 vCPUs (AMD EPYC)."]}